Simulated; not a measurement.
{"formula": "SrCa2WN4", "space_group": "Pbca", "property": "effective masses", "method": {"name": "r²SCAN without spin–orbit coupling or phonons, as the bare bands' conductivity masses, averaged over each edge's carriers at 300 K", "program": "The DFT code and BoltzTraP2 26.3.1", "known_error": "We have no test on bands as narrow as its holes', whose masses depend strongly on the functional, and whose real carriers often hop as small polarons, while in our tests the electrons' masses of 12 semiconductors were 8% off HSE06's."}, "notes": ["A carrier's mass is the harmonic mean over directions.", "The distance to the next band is the least at one k-point, among the states within 0.1 eV of the edge.", "Coordinates of k are in the reciprocal axes of the conventional cell.", "The remaining notes are on the crystal's structure and ground state.", "The gap in r²SCAN is typically 20 to 30% too narrow, by our tests."], "values": {"electron_mass_mₑ": 1.5, "electron_masses_by_direction_mₑ": {"along a": 0.88, "along c": 1.6, "along b": 3.5}, "electron_density_of_states_mass_mₑ": 2.3, "effective_density_of_conduction_states_at_300_K_per_cm3": 8.5e+19, "conduction_bottom_at": "near k = (0, 0.39, 0)", "distance_to_the_next_conduction_band_eV": 0.0, "hole_mass_mₑ": 6.4, "hole_masses_by_direction_mₑ": {"along b": 5.4, "along c": 6.6, "along a": 7.4}, "hole_density_of_states_mass_mₑ": 11, "effective_density_of_valence_states_at_300_K_per_cm3": 8.6e+20, "valence_top_at": "near k = (0.19, 0, 0.14)", "distance_to_the_next_valence_band_eV": 0.0}, "structure": {"cell": {"a": 9.284, "b": 11.32, "c": 10.15}, "sites": [["Sr", "8c", 0.1881, 0.118, 0.2221], ["Ca", "8c", 0.0284, 0.1018, 0.6216], ["Ca", "8c", 0.1322, 0.6395, 0.533], ["W", "8c", 0.1913, 0.1118, 0.8983], ["N", "8c", 0.0535, 0.0042, 0.8385], ["N", "8c", 0.1056, 0.2309, -0.0014], ["N", "8c", 0.1829, 0.5268, 0.0063], ["N", "8c", 0.2068, 0.6738, 0.7566]], "relaxed_in": "r²SCAN", "starting_structure": "a measured one from the Crystallography Open Database"}, "ground_state": {"method": "r²SCAN", "program": "dft", "energy_above_hull_meV_per_atom": 0, "magnetic_order": "none"}, "notes_on_the_results": {"notes": ["The valence band comes within 0.02 eV of its top at Γ too."]}, "run_times": {"this_property": ["r²SCAN single point with band energies, 7 runs (64 atoms, 12 k-points): from 13 s (bands at 2 k-points) to 6.1 min (bands at 320 k-points) on 16 vCPUs (AMD EPYC), summing to 17 min.", "BoltzTraP2, band interpolation and Boltzmann transport (64 atoms, 23 bands, 373 irreducible k-points): 10 s on 4 vCPUs (AMD EPYC).", "Together these used 4.4 vCPU-hours."]}}